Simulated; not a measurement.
{"formula": "YMo16O44", "space_group": "P1", "property": "vacancy", "of": {"defect": "Y vacancy", "charge": 0}, "method": {"name": "r²SCAN+U (U = 2.7 eV on Mo) supercell, relaxed in a fixed cell", "program": "dft", "known_error": ""}, "notes": ["It is in a ferrimagnetic supercell of 61 atoms that repeats every 10.9 Å.", "In the compound the chemical potential of Y is at most its element's, and wherever it is lower, the vacancy costs less by as much.", "Only the neutral defect was calculated, though in a crystal with a gap a charged one may cost less.", "The remaining notes are on the crystal's structure and ground state.", "The gap in r²SCAN+U may be too narrow, but a U on Mo or W can also open a gap in a crystal that is really a metal.", "r²SCAN+U can choose the wrong magnetic order, or give one to a crystal that really has none.", "With a U, an order of the d orbitals can distort a crystal far more than it really does."], "caution": "Some of these results are doubtful; see the notes after them.", "structure": {"cell": {"a": 10.884, "b": 10.9, "c": 11.18, "alpha": 90.25, "beta": 118.83, "gamma": 119.95}, "sites": [["Y", "1a", 0, 0, 0], ["Mo", "1a", 0.1989, 0.3421, 0.625], ["Mo", "1a", 0.2303, 0.5761, 0.3822], ["Mo", "1a", 0.2544, 0.6285, 0.8704], ["Mo", "1a", 0.2725, 0.8376, 0.1505], ["Mo", "1a", 0.2786, 0.8586, 0.624], ["Mo", "1a", 0.2844, 0.1231, 0.8527], ["Mo", "1a", 0.2998, 0.1494, 0.4424], ["Mo", "1a", 0.313, 0.4349, 0.147], ["Mo", "1a", 0.6917, 0.57, 0.8525], ["Mo", "1a", 0.7057, 0.8534, 0.5582], ["Mo", "1a", 0.7222, 0.881, 0.1492], ["Mo", "1a", 0.7257, 0.1485, 0.3772], ["Mo", "1a", 0.7337, 0.163, 0.8497], ["Mo", "1a", 0.7545, 0.3763, 0.1284], ["Mo", "1a", 0.778, 0.4286, 0.6245], ["Mo", "1a", 0.8041, 0.655, 0.3771], ["O", "1a", 0.0009, 0.5258, 0.7486], ["O", "1a", 0.0077, 0.4795, 0.2538], ["O", "1a", 0.0436, 0.7697, 0.5039], ["O", "1a", 0.0922, 0.8396, 0.084], ["O", "1a", 0.1709, 0.0074, 0.9196], ["O", "1a", 0.1756, 0.0885, 0.255], ["O", "1a", 0.1755, 0.1994, 0.7428], ["O", "1a", 0.2048, 0.1983, 0.5082], ["O", "1a", 0.2265, 0.4622, 0.4958], ["O", "1a", 0.2312, 0.4787, 0.7439], ["O", "1a", 0.2325, 0.4971, 0.0002], ["O", "1a", 0.2407, 0.4457, 0.2579], ["O", "1a", 0.2457, 0.2525, 0.0832], ["O", "1a", 0.2607, 0.7227, 0.4917], ["O", "1a", 0.2709, 0.7125, 0.2519], ["O", "1a", 0.2778, 0.7786, 0.006], ["O", "1a", 0.279, 0.7568, 0.7466], ["O", "1a", 0.3058, 0.022, 0.7478], ["O", "1a", 0.3152, 0.0048, 0.5051], ["O", "1a", 0.4584, 0.0208, 0.2623], ["O", "1a", 0.4657, 0.4451, 0.7507], ["O", "1a", 0.4921, 0.269, 0.9966], ["O", "1a", 0.4982, 0.6936, 0.4954], ["O", "1a", 0.5058, 0.3086, 0.507], ["O", "1a", 0.5149, 0.7348, 0.0021], ["O", "1a", 0.5381, 0.5559, 0.2498], ["O", "1a", 0.545, 0.9804, 0.7377], ["O", "1a", 0.6896, 0.997, 0.4959], ["O", "1a", 0.6973, 0.9791, 0.2523], ["O", "1a", 0.728, 0.2453, 0.2514], ["O", "1a", 0.7294, 0.2231, 0.9942], ["O", "1a", 0.7353, 0.2877, 0.7489], ["O", "1a", 0.7427, 0.2788, 0.5026], ["O", "1a", 0.7595, 0.7526, 0.9203], ["O", "1a", 0.764, 0.5667, 0.741], ["O", "1a", 0.7757, 0.5062, 0.9963], ["O", "1a", 0.7769, 0.5273, 0.2535], ["O", "1a", 0.7766, 0.541, 0.4988], ["O", "1a", 0.7989, 0.8062, 0.49], ["O", "1a", 0.8285, 0.8041, 0.2585], ["O", "1a", 0.8337, 0.9152, 0.7461], ["O", "1a", 0.8404, 0, 0.086], ["O", "1a", 0.9147, 0.1617, 0.9162], ["O", "1a", 0.9625, 0.2334, 0.4985]], "relaxed_in": "r²SCAN+U (U = 2.7 eV on Mo)", "starting_structure": "a calculated one from the Materials Cloud three-dimensional crystals database, as copied in the data set Massive Atomic Diversity"}, "values": {"formation_energy_with_its_atom_put_in_its_element_eV": 10.66, "element_as": "hcp Y (space group P6_3/mmc, ferromagnetic in r²SCAN, unlike the real metal; the moments lower that metal by about 40 meV per Y atom)", "change_of_net_moment_muB": 3.0}, "ground_state": {"method": "r²SCAN+U", "program": "dft", "energy_above_hull_meV_per_atom": 3, "magnetic_order": "ferrimagnetic"}, "notes_on_the_results": {"notes": ["Another defect let the crystal relax to a form that is 6 meV per atom lower, so the crystal is unstable at 0 K, and these numbers are for the undistorted form.", "Relaxing moves the nearest atoms: 8 O by 0.02 to 0.35 Å outwards.", "The crystal's gap in r²SCAN+U is 0.90 eV, and the vacancy leaves 1.0 empty states in it, about 0.4 eV above the valence band. Further empty levels lie down to about 0.2 eV under the conduction band.", "If Y's charge in the crystal is +3, as was assumed, its vacancy leaves three holes. A U can hold them on single atoms, so relaxations were started with them on chosen atoms, and with none chosen. In the lowest, they go mainly to 1 Mo at 6.1 Å, 1 Mo at 6.2 Å and 1 Mo at 6.4 Å from the empty site. The moment within those atoms' spheres is 0.0 to 0.9 μB, against 0.4 to 1.3 in the crystal. Of the two starts, one ended in that state. The start on 2 Mo at 6.1 Å and 1 Mo at 6.4 Å ended with them on 2 Mo at 6.1 Å, 1 Mo at 6.2 Å and 1 Mo at 6.4 Å, 0.09 eV higher, and with a net moment of 2.0 μB in the cell against the lowest's 4.0. No start put a lone hole on a single anion. Other placements may be lower.", "One O lies 6.1 Å away, about as far as the supercell reaches, yet its bond to one Mo, which is 6.1 Å from the defect, goes from 1.87 to 2.03 Å. So the distortion may be that of the defect and its copies together, and a lone one's may differ. A learned potential (PET-OMat) gave DFT its first guess, and found no other low minimum by pushing the atoms around this vacancy. Four further starting structures for DFT had a new bond between two of the vacancy's anions, or one anion moved into the empty site. Those gave no clearly lower form. Also relaxed: the same site from a starting structure with bonded anions, 0.07 eV higher (its largest move is O's 0.45 Å).", "The remaining notes are on the crystal's structure and ground state.", "The crystal's relaxation began in space group R-3 with 61 atoms in the primitive cell, and didn't keep that symmetry."]}, "run_times": {"this_property": ["The learned potential PET-OMat, relaxations of a supercell with a vacancy (60 atoms, 1 defect position): 3.6 min on 16 vCPUs (AMD EPYC).", "r²SCAN+U relaxation in a fixed cell, 11 runs (12 k-points, spin-polarised): from 2.8 min (60 atoms, 16 steps) to 20 min (60 atoms, 24 steps) on 16 vCPUs, summing to 80 min.", "r²SCAN+U single point (61 atoms, 12 k-points, spin-polarised): 78 s on 4 vCPUs (AMD EPYC 9R45).", "r²SCAN+U single point (61 atoms, 48 k-points, spin-polarised): 7 s on one H100 GPU.", "r²SCAN+U single point, 2 runs (60 atoms, 48 k-points, spin-polarised): 4.0 to 4.4 min each on 16 vCPUs (Intel Xeon).", "Together these used 25 vCPU-hours and 7 s of an H100.", "Its runs, timed or not, include those on the perfect crystal, but not any shared ones behind its element's energy."]}}